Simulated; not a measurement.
{"formula": "Sr2NiO3Cl", "space_group": "P4/nmm", "property": "Bader charges", "method": {"name": "r²SCAN+U (U = 2.4 eV on Ni), with Bader's analysis of the density", "program": "our DFT code", "known_error": "In our tests on over 100 crystals, our DFT code's and VASP's mean charges of an element differed by 0.01 e in the median, and by about 0.3 e at most, in perchlorates, where our DFT code's match a calculation with all the electrons."}, "notes": ["Sites are numbered by element in the order of the structure's list, and are given only where an element's atoms differ by 0.05 e or more.", "A Bader charge is not an oxidation state: in a salt it's usually smaller, and in an alloy it also counts how the atoms share the space.", "Our own script averages the atoms' charges, and gives any maximum of the density on a bond between two like atoms of a non-metal or metalloid to those atoms.", "Electrons between the atoms, as in an electride, count as an atom's unless the density has a maximum there.", "The remaining notes are on the crystal's structure and ground state.", "r²SCAN+U can choose the wrong magnetic order, or give one to a crystal that really has none."], "caution": "The crystal's structure or ground state is in some doubt; see the notes after the results.", "values": {"mean_charges_e": {"Sr": 1.6, "Ni": 1.35, "O": -1.25, "Cl": -0.81}, "charges_of_unlike_sites_e": {"O1": -1.3, "O2": -1.22}, "mean_basin_volumes_Å3": {"Sr": 16.2, "Ni": 8.3, "O": 13.2, "Cl": 27.5}}, "structure": {"origin_choice": 2, "cell": {"a": 3.857, "c": 14.491}, "sites": [["Sr", "2c", 0.25, 0.25, 0.0949], ["Sr", "2c", 0.25, 0.25, 0.339], ["Ni", "2c", 0.25, 0.25, 0.7936], ["O", "2c", 0.25, 0.25, 0.9257], ["O", "4f", 0.75, 0.25, 0.2254], ["Cl", "2c", 0.25, 0.25, 0.5789]], "relaxed_in": "r²SCAN+U (U = 2.4 eV on Ni)", "starting_structure": "a calculated one from the Materials Project"}, "ground_state": {"method": "r²SCAN+U", "program": "our DFT code", "energy_above_hull_meV_per_atom": 17, "magnetic_order": "ferromagnetic", "kind_of_order_is_decided_in_this_method": false}, "notes_on_the_results": {"notes": ["The remaining notes are on the crystal's structure and ground state.", "The magnetic order is undecided, since the lowest states are too close to rank with confidence.", "The Ni ions lie on a symmetry axis and, by a rough count from the net moment, may have their d level partly filled, and no run started from a Jahn–Teller distortion that alternates from ion to ion. So r²SCAN+U could have missed a gap that needs such a distortion, or an order of the orbitals or charges.", "The crystal comes out as a metal with its U, which suits insulators: a U favours moments, and an order of charges or orbitals that would open a gap can be missed."]}, "run_times": {"this_property": ["Our DFT code, r²SCAN+U single point with Bader charges (14 atoms, 400 k-points, spin-polarised): 38 s on 16 vCPUs (AMD EPYC)."]}}